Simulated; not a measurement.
{"formula": "NaVMo2O8", "space_group": "C2/m", "property": "effective masses", "method": {"name": "r²SCAN+U without spin–orbit coupling or phonons, as the bare bands' conductivity masses, averaged over each edge's carriers at 300 K", "program": "The DFT code and BoltzTraP2 26.3.1"}, "notes": ["A carrier's mass is the harmonic mean over directions.", "The distance to the next band is the least at one k-point, among the states within 0.1 eV of the edge.", "A density-of-states mass is that of one band with both spins which would hold as many carriers.", "The moments are held in their order, which a real crystal may have lost at 300 K. Another order, even of nearly the same energy, can halve or double a heavy mass.", "Values are capped at 50 mₑ. A heavier mass is only rough, and the interpolation's noise can make it far too light.", "These masses can depend strongly on the U, and with the same U two codes differed by a quarter in one of our tests. Real carriers in such a crystal may hop as small polarons, which are left out.", "Coordinates of k are in the reciprocal axes of the conventional cell.", "The remaining notes are on the crystal's structure and ground state.", "In our tests on oxides, the gap in r²SCAN with a U missed measured ones by 0.5 eV on average, and was about as often too wide as too narrow.", "r²SCAN+U can choose the wrong magnetic order, or give one to a crystal that really has none.", "With a U, an order of the d orbitals can distort a crystal far more than it really does."], "caution": "Some of these results are doubtful; see the notes after them.", "values": {"electron_mass_mₑ": 5.3, "electron_masses_by_direction_mₑ": {"along b": 2.9, "along a": 5.2, "normal to the ab plane": 47}, "electron_density_of_states_mass_mₑ": 3.6, "effective_density_of_conduction_states_at_300_K_per_cm3": 1.7e+20, "conduction_bottom_at": "Γ", "distance_to_the_next_conduction_band_of_its_spin_eV": 0.64, "distance_to_the_conduction_bottom_of_the_other_spin_eV": 0.55, "hole_mass_mₑ": 5.6, "hole_masses_by_direction_mₑ": {"along b": 2.6, "at 2° from a": 6.8, "at 2° from the normal to the ab plane": "over 50"}, "hole_density_of_states_mass_mₑ": 6.0, "effective_density_of_valence_states_at_300_K_per_cm3": 3.7e+20, "valence_top_at": "near k = (0.62, 0, −0.39)", "distance_to_the_next_valence_band_of_its_spin_eV": 0.01, "distance_to_the_valence_top_of_the_other_spin_eV": 1.9}, "structure": {"cell": {"a": 9.026, "b": 5.745, "c": 6.743, "beta": 92}, "sites": [["Na", "2a", 0, 0, 0], ["V", "2c", 0, 0, 0.5], ["Mo", "4i", 0.3532, 0, 0.2652], ["O", "4i", 0.2179, 0, 0.4452], ["O", "4i", 0.2687, 0, 0.0338], ["O", "8j", 0.0321, 0.2423, 0.708]], "relaxed_in": "r²SCAN+U (U = 1 eV on V and 2.7 eV on Mo)", "starting_structure": "a calculated one from the Alexandria database"}, "ground_state": {"method": "r²SCAN+U", "program": "dft", "energy_above_hull_meV_per_atom": 22, "magnetic_order": "ferromagnetic", "kind_of_order_is_decided_in_this_method": false}, "notes_on_the_results": {"notes": ["Holes, whose edge lies at a point near k = (0.62, 0, −0.39): 2.62 mₑ along b, 6.78 at 2° from a and 92 at 2° from the normal to the ab plane, with a harmonic mean of 5.56. Their density-of-states mass, that of one band with both spins which would hold as many carriers as all their valleys do, is 6.01 mₑ. At the edge's own wavevector, the next band of its spin lies 0.24 eV lower. Among the states within 0.1 eV of the edge, that vertical distance falls to about 0.01 eV. The other spin's edge lies about 1.90 eV lower.", "HSE06 puts the valence top at zone-boundary point k = (1, 0, 0), so the holes' masses may differ from these.", "The gap of these bands, 1.25 eV, is well under HSE06's, 2.30, but HSE06 can overstate the gaps of such compounds, so either may be the nearer.", "The remaining notes are on the crystal's structure and ground state.", "The crystal's relaxation moved far from the starting structure.", "The crystal's relaxation began in space group P-3m1 with 12 atoms in the primitive cell, and didn't keep that symmetry.", "The magnetic order is undecided, since the lowest states are too close to rank with confidence."], "on_the_method": {"known_error": "We have no test on magnets or on bands as narrow as its electrons' and holes', whose masses depend strongly on the functional and the U, and whose real carriers often hop as small polarons."}}, "run_times": {"this_property": ["r²SCAN+U single point with band energies, 6 runs (12 atoms, 288 k-points, spin-polarised): from 11 s (bands at 1 k-point) to 36 s (bands at 320 k-points) on 16 vCPUs (Intel Xeon), summing to 2.4 min.", "BoltzTraP2, band interpolation and Boltzmann transport (12 atoms, 3 bands, 450 irreducible k-points): 8 s on 4 vCPUs (AMD EPYC).", "Together these used 38 vCPU-minutes."]}}